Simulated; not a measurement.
{"formula": "SrCa2Te3", "space_group": "Immm", "property": "Seebeck coefficient against doping and temperature", "of": {"carriers": "electrons"}, "method": {"name": "Boltzmann equation at a constant relaxation time, on r²SCAN's bands with spin–orbit coupling and without rVV10", "program": "The DFT code and BoltzTraP2 26.3.1", "known_error": "In our only tests with gaps over 1 eV in r²SCAN, on three oxides and TiCoSb, whose gaps reach 2.2 eV, it fell short of all 14 measured coefficients, typically by a third."}, "notes": ["BoltzTraP2 interpolated the bands from 309 k-points that symmetry leaves distinct, and misses further points near the edges by about 1 meV.", "Each mass is that of one parabolic band with as many electrons and the same conductivity or Seebeck coefficient.", "The values without an axis are for grains of all orientations side by side.", "While one sign of carrier conducts, the coefficient depends on how the relaxation time changes with energy, and not on its length. The second set of values has scattering in proportion to the density of states, which in doped crystals missed measurements by more, nearly always falling short, and sometimes had the wrong sign.", "The highest power factor is sought among the dopings of 10¹⁷ to 10²¹ per cm³ that give the coefficient the carriers' own sign, and leave the Fermi level within 0.5 eV of the gap.", "Doping only moves the Fermi level in the static crystal's bands, which is crude at 10²¹ per cm³. Phonon drag and polarons are left out, and whether the crystal can be so doped or so heated isn't calculated.", "The remaining notes are on the crystal's structure and ground state.", "The gap in r²SCAN+rVV10 is typically 20 to 30% too narrow, by our tests.", "With spin–orbit coupling a gap in r²SCAN+rVV10 is usually too narrow, so it needn't be nearer the real one than the gap without."], "caution": "Some of these results are doubtful; see the notes after them.", "values": {"net_doping_per_cm3": [1e+18, 1e+19, 1e+20, 1e+21], "seebeck_coefficient_microvolt_per_K": {"300 K": [-485, -290, -117, -30], "600 K": [-575, -378, -189, -59], "900 K": [-628, -430, -238, -85]}, "seebeck_coefficient_with_scattering_by_density_of_states_microvolt_per_K": {"300 K": [-435, -243, -84, -16], "600 K": [-526, -329, -147, -32], "900 K": [-578, -381, -191, -50]}, "seebeck_coefficient_by_axis_microvolt_per_K": {"a": {"300 K": [-485, -290, -118, -30], "600 K": [-576, -379, -191, -57], "900 K": [-629, -431, -238, -81]}, "b": {"300 K": [-486, -291, -118, -29], "600 K": [-577, -379, -191, -58], "900 K": [-630, -432, -240, -85]}, "c": {"300 K": [-485, -289, -116, -31], "600 K": [-572, -375, -186, -60], "900 K": [-624, -427, -234, -88]}}, "conductivity_over_relaxation_time_1e18_per_ohm_m_s": {"300 K": [0.076, 0.76, 7.4, 63], "600 K": [0.073, 0.73, 7.2, 62], "900 K": [0.07, 0.7, 6.9, 62]}, "conductivity_over_relaxation_time_by_axis_1e18_per_ohm_m_s": {"a": {"300 K": [0.077, 0.77, 7.5, 66], "600 K": [0.074, 0.74, 7.3, 65], "900 K": [0.072, 0.72, 7.1, 64]}, "b": {"300 K": [0.075, 0.75, 7.4, 65], "600 K": [0.073, 0.73, 7.2, 64], "900 K": [0.071, 0.71, 7.0, 64]}, "c": {"300 K": [0.076, 0.76, 7.4, 57], "600 K": [0.072, 0.72, 7.0, 58], "900 K": [0.068, 0.68, 6.6, 58]}}, "undoped_seebeck_coefficient_microvolt_per_K": {"900 K": -240}, "undoped_seebeck_coefficient_with_scattering_by_density_of_states_microvolt_per_K": {"900 K": -79}, "undoped_seebeck_coefficient_by_axis_microvolt_per_K": {"a": {"900 K": -258}, "b": {"900 K": -240}, "c": {"900 K": -223}}, "undoped_conductivity_over_relaxation_time_1e18_per_ohm_m_s": {"900 K": 0.0002}, "undoped_conductivity_over_relaxation_time_by_axis_1e18_per_ohm_m_s": {"a": {"900 K": 0.00021}, "b": {"900 K": 0.00021}, "c": {"900 K": 0.0002}}, "undoped_carriers_of_each_sign_per_cm3": {"900 K": 1800000000000000.0}, "fermi_level_above_the_conduction_band_bottom_eV": {"300 K": [-0.08, -0.02, 0.07, 0.36], "600 K": [-0.22, -0.1, 0.05, 0.35], "900 K": [-0.38, -0.19, 0.0, 0.34]}, "conductivity_mass_in_electron_masses": {"300 K": [0.37, 0.37, 0.38, 0.45], "600 K": [0.38, 0.39, 0.39, 0.45], "900 K": [0.4, 0.4, 0.41, 0.46]}, "seebeck_mass_in_electron_masses": {"300 K": [0.94, 0.94, 0.94, 1.0], "600 K": [0.94, 0.94, 0.94, 0.99], "900 K": [0.95, 0.95, 0.95, 0.99]}, "highest_power_factor_over_relaxation_time_1e10_W_per_m_K2_s": {"300 K": 10, "600 K": 27, "900 K": 48}, "doping_at_that_power_factor_per_cm3": {"300 K": 8e+19, "600 K": 2e+20, "900 K": 4e+20}, "seebeck_coefficient_at_that_power_factor_microvolt_per_K": {"300 K": -134, "600 K": -140, "900 K": -138}, "gap_of_these_bands_eV": 1.71}, "structure": {"cell": {"a": 4.561, "b": 6.472, "c": 13.688}, "sites": [["Sr", "2a", 0, 0, 0], ["Ca", "4i", 0, 0, 0.3345], ["Te", "2d", 0.5, 0, 0.5], ["Te", "4j", 0.5, 0, 0.1738]], "relaxed_in": "r²SCAN+rVV10", "starting_structure": "a calculated one from the Alexandria database"}, "ground_state": {"method": "r²SCAN+rVV10", "program": "dft", "energy_above_hull_meV_per_atom": 11, "magnetic_order": "none"}, "notes_on_the_results": {"notes": ["The bands have a gap of 1.71 eV, against a gap of 1.98 eV without spin–orbit coupling.", "Within 0.3 eV of their bottom, the conduction bands have minima at the zone-boundary point k = (0, 0, 1) (one valley), at the zone-boundary point k = (0.5, 0, 0.5) (2 valleys) and at a point near k = (0.38, 0, 1) (2 valleys, 0.28 eV higher). Here k is in the reciprocal axes of the conventional cell. Valleys with a barrier of under 15 meV between them count as one.", "The undoped values hang on the gap, and the coefficient above all on the assumption that electrons and holes have the same relaxation time. At 900 K they hold only for a perfect crystal, since a real one's defects can outnumber so few carriers. At 900 K the coefficient can be tens of μV/K off, since the sums count no state over 18 kT from the Fermi level. At 300 and 600 K the gap is too wide for the sums to give them."]}, "run_times": {"this_property": ["r²SCAN single point, 2 runs (6 atoms): 6 s (48 k-points) and 11 s (192 k-points) on 4 vCPUs (AMD EPYC).", "r²SCAN single point with band energies, 3 runs (6 atoms, 48 k-points): from 11 s (bands at 18 k-points) to 15 s (bands at 38 k-points) on 4 vCPUs (AMD EPYC), summing to 39 s.", "r²SCAN+SOC single point with band energies, 3 runs (6 atoms, 48 k-points): from 11 s (bands at 42 k-points) to 68 s (bands at 179 k-points) on 16 vCPUs, summing to 1.8 min.", "BoltzTraP2, band interpolation and Boltzmann transport (6 atoms, 7 bands, 309 irreducible k-points): 5 s on 4 vCPUs (AMD EPYC).", "BoltzTraP2, band interpolation and search for valleys (6 atoms, 7 bands, 309 irreducible k-points): 4 s on 4 vCPUs (AMD EPYC).", "Together these used 33 vCPU-minutes."]}}